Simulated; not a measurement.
{"formula": "MnPtAu2", "space_group": "I4/mmm", "property": "magnetic ground state among collinear orders", "method": {"name": "r²SCAN", "program": "dft", "known_error": "On metals of V to Ni other than oxides and halides in our tests, it told rightly whether a magnet has a net moment or is an antiferromagnet in 82 of 96, made strong magnets' net moments 14% too large on average, and gave moments to 13 of 22 that have no magnetic order. Its competing phases and elements may have used any of our builds. Put on one zero, their energies agreed within 0.13 meV per atom in nine of ten, but about one magnetic run in fifty ended in another state."}, "notes": ["The moments are spins alone, and a site's is that within a sphere whose radius is about 0.4 of its atom's shortest bond.", "A label such as Au2 counts that element's sites, in the structure's order.", "The values with spin–orbit coupling rest on a further run, with no atom moved and the spins started along c. All the others leave it out.", "Plain r²SCAN's moments in the antiferromagnetic metals that we tested were about right where the measured ones are large, but 1 to 2 μB too high where those are about 2 μB or less. Plain r²SCAN also gives moments, small or large, to many metals that have no magnetic order."], "caution": "Some of these results are doubtful; see the notes after them.", "structure": {"cell": {"a": 4.035, "c": 16.072}, "sites": [["Mn", "4e", 0, 0, 0.1375], ["Pt", "4d", 0, 0.5, 0.25], ["Au", "4c", 0, 0.5, 0], ["Au", "4e", 0, 0, 0.3743]], "relaxed_in": "r²SCAN", "starting_structure": "a calculated one from the Alexandria database"}, "values": {"magnetic_order": "antiferromagnetic", "kind_of_order_is_decided_in_this_method": true, "net_moment_μB_per_formula_unit": 0.0, "site_moments_μB": {"Mn": [4.2, -4.2], "Pt": [0.2, -0.2], "Au2": [0.04, -0.04]}, "with_spin_orbit": {"sizes_of_spin_moments_μB": {"Mn": 4.19, "Pt": 0.2}}, "without_it_on_the_same_k_points": {"sizes_of_spin_moments_μB": {"Mn": 4.2, "Pt": 0.21}}, "list_of_orders": [{"order": "the ground state's order (spins opposed in none of the Mn–Mn pairs at 4.03 Å, all at 4.42 Å and none at 4.61 Å)", "energy_meV_per_magnetic_atom": -30}, {"order": "spins opposed in half of the Mn–Mn pairs at 4.03 Å, none at 4.42 Å and half at 4.61 Å", "energy_meV_per_magnetic_atom": -26}, {"order": "spins opposed in half of the Mn–Mn pairs at 4.03 Å, all at 4.42 Å and half at 4.61 Å", "energy_meV_per_magnetic_atom": -23}, {"order": "spins opposed in none of the Mn–Mn pairs at 4.03 Å, none at 4.42 Å and all at 4.61 Å", "energy_meV_per_magnetic_atom": -22}, {"order": "spins opposed in all of the Mn–Mn pairs at 4.03 Å, none at 4.42 Å and half at 4.61 Å", "energy_meV_per_magnetic_atom": -1.2}, {"order": "parallel spins", "energy_meV_per_magnetic_atom": 0}]}, "ground_state": {"method": "r²SCAN", "program": "dft", "energy_above_hull_meV_per_atom": 49}, "notes_on_the_results": {"notes": ["By their coarse meshes of k-points, the list's energies can be several meV off.", "Spins are parallel out to 4.03 Å, and opposed in all of the Mn–Mn pairs at 4.42 Å and in none at 4.61 Å. The spins form (001) layers 3.6 to 4.4 Å apart, two up and two down.", "This is the lowest state found from eight collinear starts. The list's distances and energies, per Mn, are from rougher runs with fewer k-points, on the structure relaxed from parallel spins. With the full k-points, and relaxed only where that promised a gain, this state lies 25 meV per Mn below parallel spins. Relaxing this order promised next to no gain, so its structure is the one to which the parallel start relaxed. The list leaves out further states, from −19.4 up."]}}